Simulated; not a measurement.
{"formula": "Ca2Si", "space_group": "Pnma", "property": "surface energy and band edges", "of": {"face": "(1 0 1)", "termination": "CaSi, with Ca at 0.25 Å beneath it as cut"}, "method": {"name": "r²SCAN on a slab, with HSE06 for the band edges that are marked so", "program": "dft", "known_error": "In our tests on ten faces, ionisation energies were on average 0.4 eV off in HSE06 and 0.8 in r²SCAN, and up to 1.1 and 1.7 too low (MgO), and seven faces' affinities 0.3 and 0.4 eV off on average, and up to 0.9 and 1.2; the surface energy is untested."}, "notes": ["The cut breaks 14.1 Ca–Si (2.99 to 3.25 Å) bonds per nm², besides 10.6 Ca–Ca (3.58 to 3.60 Å) contacts, for the two new faces together.", "The slab is bare and stoichiometric. A learned potential (PET-OMat) chose its cut and starting positions, from which r²SCAN relaxed it, with its middle held. A reconstruction may have been missed."], "values": {"surface_energy_J_per_m2": 0.89, "ionisation_energy_eV": 3.15, "electron_affinity_eV": 2.61, "ionisation_energy_hse06_eV": 3.22, "electron_affinity_hse06_eV": 2.51, "gap_at_face_eV": 0.54, "tensile_surface_stress_averaged_over_directions_N_per_m": 0.0, "outer_atoms_move_out_from_slab_middle_A": {"Ca": 0.14, "Si": -0.25}}, "structure": {"cell": {"a": 7.619, "b": 4.815, "c": 9.007}, "sites": [["Ca", "4c", 0.0194, 0.25, 0.1776], ["Ca", "4c", 0.1537, 0.25, 0.5751], ["Si", "4c", 0.2534, 0.25, 0.8958]], "relaxed_in": "r²SCAN", "starting_structure": "a calculated one from the Materials Project", "slab": {"atoms": 36, "thickness_A": 17.5, "surface_cell": {"a": 4.81, "b": 11.8, "gamma": 90.0}}}, "ground_state": {"method": "r²SCAN", "program": "dft", "energy_above_hull_meV_per_atom": 0, "magnetic_order": "none"}, "notes_on_the_results": {"notes": ["The remaining notes are on the crystal's structure and ground state.", "At its size, the gap in r²SCAN is typically 20 to 40% too narrow, by our tests, and can be under half the real one."]}, "run_times": {"this_property": ["The learned potential PET-OMat, first guess at the structure, which DFT may not use (12 atoms): 11 s on 4 vCPUs (AMD EPYC).", "The learned potential PET-OMat, screening and relaxations of candidate slabs, 3 runs (at most 128 atoms): from 54 s (1 face) to 3.7 min (13 faces) on 16 vCPUs, summing to 5.6 min.", "r²SCAN relaxation in a fixed cell, 8 runs (cell with vacuum): from 13 s (24 atoms, 15 k-points, 4 steps) to 25 s (36 atoms, 10 k-points, 5 steps) on 16 vCPUs (AMD EPYC), summing to 2.4 min.", "r²SCAN single point, 8 runs: from 12 s (12 atoms, 108 k-points) to 37 s (24 atoms, 24 k-points, cell with vacuum) on 4 vCPUs (AMD EPYC), summing to 2.7 min.", "r²SCAN single point, 7 runs (cell with vacuum): from 10 s (24 atoms, 18 k-points) to 29 s (36 atoms, 24 k-points) on 16 vCPUs (AMD EPYC), summing to 2.0 min.", "r²SCAN single point with band energies, 4 runs (36 atoms, cell with vacuum): from 40 s (24 k-points, bands at 18 k-points) to 65 s (24 k-points, bands at 22 k-points) on 16 vCPUs (AMD EPYC), summing to 3.3 min.", "r²SCAN single point with band energies, 2 runs (12 atoms, bands at 1 k-point): 9 s (54 k-points) and 12 s (72 k-points) on 4 vCPUs (AMD EPYC).", "HSE06 single point with band energies (12 atoms, 54 k-points, bands at 2 k-points): 23 s on 16 vCPUs (AMD EPYC).", "HSE06 single point, 4 runs (24 atoms, cell with vacuum): from 37 s (12 k-points) to 60 s (8 k-points) on 16 vCPUs (AMD EPYC), summing to 3.0 min.", "Together these used 4.7 vCPU-hours.", "These runs were for 4 cuts of its faces together."]}}